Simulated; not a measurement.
{"material": "amorphous Ho₀.₆Ta₀.₄O₁.₉ on GaN", "family": "amorphous insulators on GaN and silicon carbide", "design": {"channel": "GaN", "host": "Ho", "guest": "Ta", "share": 0.4, "nitrogen": 0}, "what": "one cell of amorphous Ho₀.₆Ta₀.₄O₁.₉", "formula": "Ho20Ta14O65", "method": "Quenched from the melt with the learned potential PET-MAD, which also gave the vibrations, and relaxed with its cell in r²SCAN (our DFT code). The gap with vibrations is from one snapshot, so its difference from the gap at rest is noisy. A gap is at Γ. It passes over one filled level for every 20 anions, and up to as many empty ones that are spread over fewer than ten atoms. The optical permittivity is from r²SCAN in VASP.", "check_against_measurements": {"summary": "Barriers for holes were compared with 18 photoemission values from three groups, mostly of simple oxides on GaN. A change of insulator within one group's values was 0.63 eV off, against 1.03 eV for predicting no change, but among the metal oxides alone it was hardly better than predicting no change. Barriers for electrons failed the same check (1.6 eV off, no better than no change), and oxynitrides, the interface's own dipole and the other properties are unchecked.", "properties": {"barrier for holes": {"bar": "missed, with an error in a change of 0.63 eV, where 0.5 was allowed and predicting no change gives 1.03", "least_change_taken_as_resolved": "0.65 eV"}}, "failed": {"barrier for electrons": "an error in a change of 1.63 eV, against a bar of 0.50 and 1.60 for predicting no change"}}, "known_limit": "Against 12 measured cases on GaN and SiC, ten of this method's conduction edges were within about 0.8 eV, as often high as low. MgO's was about 3 eV too low, and that of an oxide of Al and Ti 1.5 eV too high. So a change in the barrier for electrons between insulators was no better than predicting none. Where our DFT code holds a lanthanide's 4f shell in the core, it uses pslibrary's PAW files with an added f projector. That projector was set by agreement with VASP, so a repeat in VASP isn't wholly independent.", "caveats": ["The learned potential treated Ho as Y. DFT has Ho with its 4f shell in the core, so the edges leave out any 4f levels.", "By our own rule, a cell is partly crystallised if its cations' strongest Bragg peak is over half a perfect crystal's. Glassy ones have 0.15 to 0.4 of it, and some lie between.", "The hybrid's gaps of these glasses can miss those of real films by about 2 eV either way. Silica's is 9.9 eV against a measured 8.9 (Afanas'ev and Stesmans, 2000), and MgO's barriers on GaN are 2.3 eV for holes and 0.1 for electrons, against a measured 1.2 and 2.8 (Supardan and colleagues, 2019)."], "quench_ps": 14.1, "partly_crystallised": false, "density_g_cm3": 8.217, "optical_permittivity_zz": 3.941, "gap_ev": {"r2scan": 4.266, "hse06": 5.368, "dielectric_dependent_pbe0": 6.017, "dielectric_dependent_pbe0_with_vibrations": 5.969}, "cations": {"Ho": {"anions_around": 6.85, "median_bond_angstrom": 2.294}, "Ta": {"anions_around": 5.643, "median_bond_angstrom": 1.95}}, "largest_force_left_ev_angstrom": 0.037, "structure_from_learned_potential": {"lattice_angstrom": [[11.261, 0.0, 0.0], [0.0, 11.261, 0.0], [0.0, 0.0, 11.261]], "sites_fractional": [["Ho", 0.345, 0.3175, 0.6065], ["O", 0.8719, 0.0239, 0.2471], ["O", 0.8143, 0.0401, 0.488], ["O", 0.5497, 0.3687, 0.6165], ["Ho", 0.5981, 0.2922, 0.7914], ["Ta", 0.8817, 0.3625, 0.8878], ["Ta", 0.253, 0.4751, 0.8551], ["Ho", 0.2306, 0.9094, 0.0062], ["O", 0.6207, 0.0708, 0.0744], ["O", 0.9294, 0.7422, 0.6875], ["O", 0.8608, 0.4765, 0.0058], ["Ho", 0.2392, 0.5687, 0.3962], ["O", 0.9839, 0.2683, 0.6454], ["O", 0.2189, 0.7015, 0.5382], ["O", 0.6093, 0.7539, 0.003], ["Ta", 0.4667, 0.1368, 0.0603], ["Ho", 0.434, 0.7812, 0.218], ["O", 0.6338, 0.153, 0.3675], ["Ho", 0.6033, 0.9293, 0.9392], ["O", 0.0887, 0.9209, 0.5879], ["O", 0.2954, 0.3589, 0.1609], ["O", 0.0659, 0.5985, 0.2925], ["O", 0.9756, 0.483, 0.7906], ["O", 0.3414, 0.9197, 0.5994], ["Ta", 0.8122, 0.1691, 0.3542], ["Ho", 0.5905, 0.3592, 0.4294], ["O", 0.7907, 0.324, 0.4159], ["O", 0.7511, 0.2626, 0.9539], ["Ta", 0.8997, 0.8459, 0.8281], ["Ho", 0.509, 0.6263, 0.8986], ["Ho", 0.9072, 0.5003, 0.3695], ["O", 0.6096, 0.9123, 0.7367], ["O", 0.0326, 0.8601, 0.3502], ["O", 0.3817, 0.4663, 0.4805], ["Ho", 0.1602, 0.2718, 0.0478], ["Ho", 0.0745, 0.1126, 0.5624], ["O", 0.5032, 0.2924, 0.0194], ["Ho", 0.23, 0.877, 0.4375], ["O", 0.3598, 0.5261, 0.9879], ["O", 0.4112, 0.8894, 0.0635], ["Ho", 0.8545, 0.1143, 0.0503], ["O", 0.4079, 0.4755, 0.7732], ["O", 0.9785, 0.1696, 0.3906], ["O", 0.4366, 0.1976, 0.7297], ["O", 0.1928, 0.4298, 0.6921], ["Ta", 0.7109, 0.0146, 0.6227], ["Ta", 0.4268, 0.4546, 0.138], ["O", 0.5417, 0.3778, 0.2414], ["O", 0.1683, 0.0579, 0.3865], ["O", 0.2463, 0.7524, 0.291], ["O", 0.2558, 0.9678, 0.8212], ["O", 0.1105, 0.9279, 0.1567], ["Ta", 0.0802, 0.7485, 0.2126], ["O", 0.2861, 0.1144, 0.0119], ["O", 0.0984, 0.4286, 0.4688], ["Ta", 0.4801, 0.0804, 0.3815], ["Ho", 0.9192, 0.8409, 0.5188], ["O", 0.623, 0.6115, 0.747], ["O", 0.1293, 0.4537, 0.9764], ["O", 0.1677, 0.7215, 0.0694], ["O", 0.9822, 0.2353, 0.9372], ["O", 0.9036, 0.5133, 0.5657], ["O", 0.8054, 0.2328, 0.1974], ["O", 0.3961, 0.5829, 0.2366], ["O", 0.8432, 0.6908, 0.4026], ["O", 0.6953, 0.1534, 0.6988], ["Ta", 0.034, 0.4202, 0.6242], ["O", 0.7751, 0.5142, 0.2305], ["Ho", 0.2021, 0.7978, 0.7093], ["Ho", 0.4897, 0.563, 0.6138], ["O", 0.7638, 0.397, 0.7707], ["Ho", 0.8068, 0.5849, 0.7188], ["O", 0.6479, 0.5513, 0.4755], ["Ho", 0.6974, 0.3739, 0.1186], ["O", 0.5875, 0.5205, 0.0476], ["O", 0.7158, 0.8244, 0.539], ["O", 0.1914, 0.6313, 0.8275], ["Ta", 0.6783, 0.706, 0.4221], ["O", 0.5583, 0.0007, 0.5318], ["O", 0.0462, 0.1492, 0.1476], ["Ta", 0.4874, 0.8532, 0.6237], ["O", 0.4195, 0.7472, 0.7377], ["O", 0.8429, 0.7007, 0.8946], ["O", 0.0556, 0.8413, 0.8778], ["O", 0.5059, 0.7368, 0.5028], ["O", 0.2611, 0.291, 0.8747], ["O", 0.413, 0.9261, 0.3545], ["O", 0.629, 0.7441, 0.2673], ["Ho", 0.0318, 0.623, 0.9586], ["O", 0.8113, 0.9493, 0.9364], ["O", 0.9392, 0.7161, 0.1227], ["Ho", 0.7491, 0.6574, 0.1018], ["O", 0.2217, 0.1633, 0.6742], ["O", 0.856, 0.9567, 0.6988], ["Ta", 0.3119, 0.1308, 0.8187], ["O", 0.4319, 0.1248, 0.2254], ["O", 0.4083, 0.2025, 0.4587], ["Ta", 0.0423, 0.0384, 0.2716], ["O", 0.4701, 0.0716, 0.8981]]}, "structure_after_r2scan": {"lattice_angstrom": [[10.913, -0.188, -0.02], [-0.188, 11.28, -0.014], [-0.02, -0.014, 11.286]], "sites_fractional": [["Ho", 0.3397, 0.3101, 0.5991], ["O", 0.8679, 0.0256, 0.2514], ["O", 0.8365, 0.05, 0.4982], ["O", 0.5472, 0.3668, 0.6179], ["Ho", 0.5921, 0.2831, 0.7975], ["Ta", 0.881, 0.3637, 0.8914], ["Ta", 0.2507, 0.4736, 0.8514], ["Ho", 0.2269, 0.9121, 0.0017], ["O", 0.628, 0.0718, 0.0733], ["O", 0.9294, 0.7422, 0.6908], ["O", 0.872, 0.4723, 0.0126], ["Ho", 0.2416, 0.5692, 0.3926], ["O", 0.9753, 0.2662, 0.6341], ["O", 0.2166, 0.6974, 0.5361], ["O", 0.5811, 0.7576, 0.0204], ["Ta", 0.4639, 0.1278, 0.0645], ["Ho", 0.4376, 0.7844, 0.2034], ["O", 0.6413, 0.1483, 0.3659], ["Ho", 0.5956, 0.9301, 0.9407], ["O", 0.0936, 0.9164, 0.5867], ["O", 0.2836, 0.3633, 0.1668], ["O", 0.0649, 0.5978, 0.2889], ["O", 0.9743, 0.4798, 0.7869], ["O", 0.3514, 0.9114, 0.5978], ["Ta", 0.8227, 0.1777, 0.3517], ["Ho", 0.5857, 0.355, 0.4297], ["O", 0.7916, 0.3295, 0.4142], ["O", 0.7456, 0.2612, 0.9564], ["Ta", 0.896, 0.8427, 0.8326], ["Ho", 0.5158, 0.6205, 0.8947], ["Ho", 0.9026, 0.5068, 0.3719], ["O", 0.6192, 0.917, 0.7422], ["O", 0.0303, 0.8576, 0.3477], ["O", 0.3794, 0.4588, 0.475], ["Ho", 0.1579, 0.27, 0.0427], ["Ho", 0.0609, 0.1057, 0.5589], ["O", 0.4962, 0.2895, 0.0314], ["Ho", 0.2344, 0.8736, 0.4394], ["O", 0.3613, 0.5236, 0.9872], ["O", 0.4143, 0.9229, 0.0658], ["Ho", 0.847, 0.1145, 0.0517], ["O", 0.4145, 0.4766, 0.7769], ["O", 0.9936, 0.1801, 0.381], ["O", 0.433, 0.1917, 0.7168], ["O", 0.1942, 0.4273, 0.6876], ["Ta", 0.7197, 0.0224, 0.6272], ["Ta", 0.4235, 0.4533, 0.138], ["O", 0.5421, 0.3831, 0.2428], ["O", 0.1704, 0.0522, 0.3908], ["O", 0.2517, 0.7517, 0.2913], ["O", 0.257, 0.9653, 0.8173], ["O", 0.1177, 0.9265, 0.1585], ["Ta", 0.0835, 0.7487, 0.2124], ["O", 0.2805, 0.1144, 0.0047], ["O", 0.0945, 0.4334, 0.4643], ["Ta", 0.4842, 0.0757, 0.3846], ["Ho", 0.9188, 0.839, 0.5237], ["O", 0.6226, 0.6365, 0.7324], ["O", 0.1257, 0.4512, 0.9731], ["O", 0.1764, 0.7243, 0.0682], ["O", 0.9786, 0.2328, 0.936], ["O", 0.897, 0.5122, 0.5669], ["O", 0.8171, 0.2412, 0.1965], ["O", 0.3999, 0.5864, 0.2315], ["O", 0.8419, 0.692, 0.4106], ["O", 0.7061, 0.1611, 0.7029], ["Ta", 0.0299, 0.4186, 0.6187], ["O", 0.7728, 0.5213, 0.2298], ["Ho", 0.2045, 0.7945, 0.707], ["Ho", 0.4886, 0.5537, 0.6115], ["O", 0.7471, 0.4098, 0.789], ["Ho", 0.8054, 0.5836, 0.719], ["O", 0.6438, 0.5467, 0.4711], ["Ho", 0.6988, 0.3759, 0.1197], ["O", 0.5981, 0.5213, 0.0412], ["O", 0.7093, 0.8279, 0.5397], ["O", 0.1899, 0.6287, 0.825], ["Ta", 0.6706, 0.7045, 0.4232], ["O", 0.5647, 0.0038, 0.5369], ["O", 0.0484, 0.1398, 0.141], ["Ta", 0.4987, 0.8437, 0.629], ["O", 0.4164, 0.7531, 0.7486], ["O", 0.8347, 0.6945, 0.8966], ["O", 0.0558, 0.8369, 0.8836], ["O", 0.5001, 0.7265, 0.5048], ["O", 0.2609, 0.291, 0.8703], ["O", 0.4218, 0.9193, 0.3507], ["O", 0.6285, 0.7459, 0.2674], ["Ho", 0.0321, 0.6226, 0.9601], ["O", 0.8071, 0.9434, 0.9414], ["O", 0.9393, 0.7166, 0.1193], ["Ho", 0.7398, 0.6633, 0.109], ["O", 0.2098, 0.1598, 0.673], ["O", 0.8651, 0.9572, 0.7038], ["Ta", 0.3084, 0.1298, 0.8142], ["O", 0.4321, 0.1231, 0.2295], ["O", 0.4144, 0.2016, 0.4576], ["Ta", 0.0449, 0.035, 0.2704], ["O", 0.4782, 0.0845, 0.8924]]}, "run_times": ["r²SCAN and HSE06 on the channel's crystal in our DFT code (4 atoms): 11 s on 16 vCPUs (Intel Xeon).", "melt, quench and vibrations of the glass with PET-MAD, 6 runs (99 atoms): 1,888 to 2,299 s each on 4 vCPUs (AMD EPYC).", "r²SCAN relaxation of the glass in our DFT code, 6 runs (99 atoms): 182 to 586 s each on 16 vCPUs (Intel Xeon).", "levels of the glass in our DFT code, once with HSE06 and twice with dielectric-dependent PBE0, 6 runs (99 atoms): 315 to 493 s each on 16 vCPUs (Intel Xeon).", "melt and quench of the insulator on the channel with PET-MAD, 10 runs (281 atoms): 806 to 1,570 s each on 16 vCPUs (AMD EPYC, Intel Xeon).", "r²SCAN relaxation of the stack in our DFT code, 10 runs (371 atoms): 533 to 1,137 s each on 16 vCPUs (Intel Xeon)."]}